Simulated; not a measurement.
{"formula": "Y2Si2O7", "space_group": "C2/m", "property": "point defect", "of": {"defect": "interstitial O"}, "method": {"name": "HSE06 supercell at one k-point, with the atoms held where r²SCAN left them after a search in PBEsol, and corrected for its size, with a higher spin's energy counted from its closed shell's by a second code", "program": "VASP 6.6.1, with our DFT code for the band gap and the permittivities, our DFT code for the energy of a higher spin against its closed shell, and pydefect 0.10.1 for the correction", "known_error": "This sort of defect wasn't checked systematically, but donors' levels deeper than 0.1 eV were 0.3 eV from measured ones on average, and anion vacancies' 0.5 eV. None of those checks against measurement had a state whose energy was counted from its closed shell's by a second code, as one is here."}, "notes": ["Charges from +2 to −2 were calculated, in a supercell of 66 atoms whose images lie 9.5 Å apart. There, at one mean-value k-point, away from Γ, VASP relaxed 16 defect structures with PBEsol, and then, with r²SCAN, the best at each charge that the defect held. A relaxation stops, often at its first step in the second functional, once it is predicted to gain under 4 meV more in the first or 8 meV in the second, and that gain is counted. One that runs out of steps may have up to 50 meV left. The size correction (after Kumagai and Oba) uses a static permittivity of 8.1 to 9.4 by axis.", "The remaining notes are on the crystal's structure and ground state.", "The gap in r²SCAN is typically 20 to 30% too narrow, by our tests."], "caution": "Some of these results are doubtful; see the notes after them.", "structure": {"cell": {"a": 6.884, "b": 8.992, "c": 4.732, "beta": 101.8}, "sites": [["Y", "4g", 0, 0.3065, 0], ["Si", "4i", 0.2179, 0, 0.4128], ["O", "2c", 0, 0, 0.5], ["O", "4i", 0.3798, 0, 0.7144], ["O", "8j", 0.2357, 0.1489, 0.2224]], "relaxed_in": "r²SCAN", "starting_structure": "a measured one from the Crystallography Open Database"}, "values": {"host_band_gap_eV": 6.59, "stable_charges": [2, 0, -2], "transition_levels": [{"charges": "+2/0", "above_valence_band_eV": 1.51, "below_conduction_band_eV": 5.09}, {"charges": "0/-2", "above_valence_band_eV": 2.75, "below_conduction_band_eV": 3.84}]}, "ground_state": {"method": "r²SCAN", "program": "our DFT code", "energy_above_hull_meV_per_atom": 0, "magnetic_order": "none"}, "notes_on_the_results": {"notes": ["VASP then ran HSE06 on five of the defect's structures and on the perfect cell, with the atoms held. Those are the states that were stable in r²SCAN or might become so, and the hybrid hasn't tested any other charge. The valence-band top is the perfect cell's highest level, moved by r²SCAN's step from its k-point to the true top, and the gap of 6.6 eV is HSE06's by our DFT code.", "As the Fermi level rises through the gap, the defect's charge goes from +2 to 0, then −2. (+2/0) lies 1.51 eV above the valence-band top and 5.09 eV below the conduction-band bottom. It takes more than one electron at once (negative U), and there the charge +1 lies 0.26 eV higher. (0/−2) lies 2.75 eV above the valence-band top and 3.84 eV below the conduction-band bottom. It takes more than one electron at once (negative U), and there the charge −1 lies 0.25 eV higher.", "At a charge of −2, it has 2 Si at 1.78 to 1.81 Å and 1 Y at 2.60 Å, and one O atom has moved 1.1 Å away from it. At a charge of 0, it has 1 O at 1.51 Å. At a charge of +2, with two unpaired electrons and 94% of the atoms' spin on two O, it has 1 O at 1.22 Å, and 2 Si atoms have moved 1.1 Å away from it.", "Where a closed shell's last filled and first empty orbitals lay close in energy and were at least partly localised, our DFT code relaxed it in r²SCAN both without spin and as a triplet. For the charge of +2, where they lay 0.70 eV apart, the triplet was then relaxed in VASP too, and there it lies 1.19 eV lower than the closed shell, and so takes its place. Our DFT code then ran HSE06 on both spins, each held at its own structure in r²SCAN. The higher spin's energy is VASP's for the closed shell plus our DFT code's difference, and its atoms' spins are our DFT code's, by Hirshfeld's partition. In HSE06 the triplet at +2 is 1.51 eV lower than the closed shell, and takes its place. No state with opposed spins and no net moment was sought.", "At a charge of +2, HSE06 leaves a force of 1.5 eV/Å, net of any in the perfect cell, on an atom, so that state might gain up to some tenths of an eV by relaxing.", "Each charge's spin was chosen in PBEsol, unless a triplet was run as above, and at a k-point that splits degenerate levels, so a higher one may be the true one. Only its likeliest places were calculated, so a lower one may have been missed. Only the nearest neighbours are listed, so longer bonds may be left out.", "HSE06 often makes so wide a gap too narrow, by a few tenths of an eV or, in the widest, by over 2 eV, so levels may lie further from one edge or both than is given, and one just inside the true gap may be missed."]}, "run_times": {"this_property": ["Our DFT code, r²SCAN single point (11 atoms, 75 k-points): 4 s on 4 vCPUs (AMD EPYC).", "Our DFT code, HSE06 single point with band energies (11 atoms, 36 k-points, bands at 2 k-points): 18 s on 16 vCPUs (AMD EPYC).", "Our DFT code, r²SCAN single point with band energies (11 atoms, 150 k-points, bands at 4 k-points): 4 s on 4 vCPUs (AMD EPYC).", "Our DFT code, r²SCAN DFPT Γ-point phonons, permittivity and Born charges with their ground state (11 atoms, 75 k-points, 75-point k-mesh for the density and further k-points of its own for the field's response): 20 s on 16 vCPUs (AMD EPYC).", "pydefect, finite-size charge corrections, 22 runs: 2 to 4 s each on 4 vCPUs, summing to 55 s.", "Our DFT code, r²SCAN relaxation of a supercell's atoms, to compare its spins, 2 runs (67 atoms, 1 k-point): 47 s (3 steps) and 4.0 min (spin-polarised, 9 steps) on 4 vCPUs (Intel Xeon).", "Our DFT code, HSE06 single point of a supercell, to compare its spins, 2 runs (67 atoms, 1 k-point): 72 s and 1.8 min (spin-polarised) on 4 vCPUs (Intel Xeon).", "Its runs, timed or not, include those on the perfect crystal, and the semilocal search for the defect's structures."]}}